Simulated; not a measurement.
{"formula": "AgBiCdF6", "space_group": "P-6", "property": "relaxed structure and formation energy", "method": {"name": "r²SCAN", "program": "dft", "known_error": "On oxides and halides in our tests, it missed measured formation enthalpies by 0.07 eV per atom and volumes by 1% on average. Its competing phases and elements may have used any of our builds. Put on one zero, their energies agreed within 0.13 meV per atom in nine of ten, but about one magnetic run in fifty ended in another state."}, "notes": ["The values with spin–orbit coupling rest on a further run, with no atom moved. All the others leave it out. In our tests on four compounds of Pb, formation energies lay 0.12 eV per atom below measured enthalpies on average without the coupling, and 0.03 below with it.", "The hull is built from a list of measured and predicted phases of these elements, in the same method. Most of those were relaxed by a learned potential and then loosely by DFT, which in a few left the potential's cell as it was.", "In our tests the cohesive energies of 22 transition metals missed by 0.4 eV per atom on average, and a compound carries its elements' errors in proportion.", "Without spin–orbit coupling, which lowers free atoms of Tl, Pb, Bi and Po, the cohesive energy is too high.", "A label such as F1 counts that element's sites, in the structure's order.", "The formation energy is relative to fcc Ag, rhombohedral Bi, hcp Cd and F₂ molecules.", "Our list of phases has no other structure of this formula, so none was compared.", "r²SCAN puts Cu's and Ag's filled d levels too high, so such a compound's gap is typically 1 to 2 eV too narrow, and can close.", "With spin–orbit coupling a gap in r²SCAN is usually too narrow, so it needn't be nearer the real one than the gap without."], "values": {"formation_energy_eV_per_atom": -2.257, "energy_above_hull_meV_per_atom": 0, "cohesive_energy_eV_per_atom": 3.53, "band_gap_eV": 3.62, "gap_is_direct": false, "least_direct_gap_eV": 3.75, "density_g_per_cm3": 7.67, "volume_Å3_per_atom": 13.06, "magnetic_order": "none", "formation_energy_with_spin_orbit_eV_per_atom": -2.187, "band_gap_with_spin_orbit_eV": 3.12, "least_direct_gap_with_spin_orbit_eV": 3.26, "dimensions_of_bonding": 3, "is_polar": false, "nearest_neighbours_Å": {"Ag–F": 2.34, "Cd–F": 2.36, "Bi–F": 2.38}, "neighbours": {"Ag": "9 F (3 at 2.34 and 6 at 2.79 Å)", "Bi": "9 F (3 at 2.38 and 6 at 2.41 Å) [BiF₉ tricapped trigonal prism]", "Cd": "9 F (6 at 2.36 and 3 at 2.47 Å) [CdF₉ tricapped trigonal prism]", "F1": "1 Ag at 2.34 Å, 2 Cd at 2.36 Å and 1 Bi at 2.38 Å", "F2": "2 Bi at 2.41 Å, 1 Cd at 2.47 Å and 2 Ag at 2.79 Å"}, "shortest_distances_of_other_pairs_Å": {"Ag–Ag": 3.55, "Bi–Bi": 3.55, "Cd–Cd": 3.55, "Ag–Bi": 3.57, "Ag–Cd": 3.99, "Bi–Cd": 3.99}, "lowest_mixture_of_other_formulas": [{"formula": "AgBi4F13", "space_group": "I-4", "share_of_atoms": 0.5, "formation_energy_eV_per_atom": -2.462, "structure_is_by_analogy": true}, {"formula": "CdF2", "space_group": "Fm-3m", "share_of_atoms": 0.333, "formation_energy_eV_per_atom": -2.495, "structure_is_from": "the Materials Project"}, {"formula": "AgF", "space_group": "P6_3/mmc", "share_of_atoms": 0.167, "formation_energy_eV_per_atom": -1.159, "structure_is_from": "our own calculations"}], "energy_above_that_mixture_meV_per_atom": -2}, "structure": {"cell": {"a": 6.187, "c": 3.547}, "sites": [["Ag", "1a", 0, 0, 0], ["Bi", "1c", "1/3", "2/3", 0], ["Cd", "1f", "2/3", "1/3", 0.5], ["F", "3j", 0.413, 0.0848, 0], ["F", "3k", 0.0896, 0.7045, 0.5]], "relaxed_in": "r²SCAN", "before_relaxation": {"source": "a calculated one, made by putting other elements into a structure from the Materials Project or the Crystallography Open Database and relaxing it with the learned potential PET-OMat", "space_group": "P3", "cell": {"a": 6.295, "c": 3.617}, "sites": [["Ag", "1a", 0, 0, 0], ["Bi", "1b", "1/3", "2/3", 0.1739], ["Cd", "1c", "2/3", "1/3", 0.6621], ["F", "3d", 0.0915, 0.395, 0.6676], ["F", "3d", 0.4071, 0.3253, 0.1645]]}}, "notes_on_the_results": {"notes": ["DFT reaches this structure both by itself and after a learned potential has taken the relaxation's first steps. No distortion of lower symmetry was looked for, except any that an order of spins or orbitals brings, so the crystal may be unstable against one.", "The crystal's relaxation began in space group P3 with 9 atoms in the primitive cell, and ended within 0.03 Å of the higher symmetry of space group P-6.", "Through its 9 F, Ag shares faces with 2 Ag and 3 Bi, edges with 6 Cd, and corners with 6 Bi. Through its 9 F, Bi shares faces with 3 Ag and 2 Bi, edges with 6 Cd, and corners with 6 Ag. Through its 9 F, Cd shares faces with 2 Cd, and edges with 6 Ag and 6 Bi.", "The AgF in the mixture lies 20 meV per atom below a measured form, which is in space group Fm-3m (COD 9008598).", "The relaxed crystal is itself among the listed phases, one from our own calculations.", "No moments survive from a start with parallel spins.", "The band gap is indirect, from a point near k = (0.06, 0.34, 0.5) to M. The least direct gap lies at M. Here k is in the reciprocal axes of the conventional cell."]}, "run_times": {"relaxation_and_ground_state": ["r²SCAN single point, 3 runs (9 atoms): from 9 s (72 k-points) to 15 s (112 k-points, spin-polarised) on 4 vCPUs (Intel Xeon), summing to 38 s.", "r²SCAN relaxation, 2 runs (9 atoms): 19 s (48 k-points, 8 steps) and 33 s (112 k-points, 9 steps) on 4 vCPUs (Intel Xeon).", "r²SCAN relaxation (9 atoms, 360 k-points, 2 steps): 8 s on 16 vCPUs (Intel Xeon).", "r²SCAN single point with band energies, 2 runs (9 atoms, 112 k-points): 13 s (bands at 22 k-points) and 21 s (bands at 92 k-points) on 4 vCPUs (Intel Xeon).", "r²SCAN+SOC single point with band energies (9 atoms, 72 k-points, bands at 11 k-points): 25 s on 4 vCPUs (Intel Xeon).", "r²SCAN+SOC single point with band energies (9 atoms, 72 k-points, with a search for the band edges over many further k-points): 13 s on 16 vCPUs (Intel Xeon).", "Together these used 16 vCPU-minutes."]}}